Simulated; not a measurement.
{"material": "AlN with La on 8.33% of the cation sites, with the dopants in quasi-random arrangement 2, stress-free", "wanted": "its permittivity, stiffness and piezoelectric constants", "series": ["AlN with 4 La on cation sites, in a cell of 48 formula units, stress-free: the dopants' arrangement changes", "AlN with 4 X on cation sites, in a cell of 48 formula units, with the dopants in quasi-random arrangement 2, stress-free: the element X changes", "AlN with n La on cation sites, in a cell of 48 formula units, with the dopants in quasi-random arrangement 2, stress-free: the number n changes"], "method": "Plane-wave PAW DFT in our DFT code, at 0 K, in a neutral periodic cell of 48 formula units, Al44La4N48, with a smooth cutoff centred at 570 eV (510 in HSE06). Structures were searched with the learned potential PET-MAD, and relaxed on the forces of r²SCAN+rVV10. The cations are in one fixed quasi-random arrangement. The cell's a and c are relaxed, and it keeps its hexagonal shape. Values in r²SCAN, PBEsol, LDA and HSE06 are each relaxed again in that functional, on its own lattice. Gaps are between the last filled and the first empty level on four k-points that include Γ, after a search for lower electronic states. Optical permittivities and Born charges are by perturbation theory, on k-points that our DFT code refines. The ions' harmonic response, the stiffness and the Berry phases are by finite differences on the k-point (¼, ¼, ¼), and in HSE06 on those four points.", "definitions": "Permittivities are relative and at fixed strain, stiffnesses are at fixed field, and piezoelectric constants are the proper ones. All are those of one domain, with no part from moving walls, hopping defects or a change of phase. Axis 3 is c, from a cation to the anion that it bonds along c, and the tensors are averaged about it. d33f = e33/C33 and e31f = e31 − e33·C13/C33 are a clamped film's, kt² = e33²/(e33² + ε₀·ε33·C33), and the sound speed is the longitudinal one at open circuit. The effective polar frequency is that at which one vibration with all the Born charges' strength would give the ions' part of the permittivity. The shifts are means along axis 3, for a field or a strain along it, and linearity is tested only there. Coordinations are Hoppe's effective ones.", "known_errors": ["Mean errors of r²SCAN+rVV10 against measurements at room temperature, with marks that were set beforehand: undoped wurtzites' stiffness, 5% on 15 values (mark 10%); undoped wurtzites' piezoelectric constants, 17% on 6 values (mark 20%); undoped wurtzites' static permittivity, 8% on 5 values (mark 15%); AlScN's stiffness, 5% on 14 values (mark 10%) and 8% on 6 changes with doping (mark 50%); AlScN's piezoelectric constants e, 10% on 11 values (mark 20%) and 22% on 2 changes with doping (mark 50%); AlScN's piezoelectric constants d, 13% on 7 values (mark 30%); d33 in wurtzite alloys other than AlScN, 57% on 4 values (mark 30%), which misses; their gain in d33, 37% on 6 changes with doping (mark 50%); AlN alloys' coupling, 36% on 7 values (mark 30%) and 65% on 2 changes with doping (mark 50%), which misses; AlN alloys' sound speed, 6% on 5 values (mark 7%) and 20% on 3 changes with doping (mark 50%); AlN alloys' static permittivity, 19% on 8 values (mark 20%); wurtzites' optical permittivity, 12% on 11 values (mark 10%) and 37% on 5 changes with doping (mark 50%), which misses.", "For AlN and its alloys alone, the sizes were off by these amounts: static permittivity −35 to +15% (9 values); constants e −13 to +24% (14 values); constants d −22 to +28% (9 values); coupling −4 to +94% (7 values); stiffness −16 to +14% (19 values); optical permittivity −6 to −3% (3 values).", "Most alloys' measured values are films' or resonators', and laboratories differ by up to about half, so that error may not all be the method's. Strained films, GaN's piezoelectric constants and hosts other than AlN, GaN and ZnO weren't checked against measurements.", "Against denser k-meshes, in three alloys, the semilocal permittivities, stiffnesses and e33 moved by 0.2% at most, and the shears' e by under 2%.", "In 8 polar cells VASP, along our DFT code's patterns of shifts, differed on average by 12.6% in the ions' part of ε33, 1.2% in e33 and 0.3% in C33.", "In 12 nitride alloys, the standard deviation between two or three quasi-random arrangements was 0 to 8% in e33, 1 to 12% in d33f and 0 to 5% in ε33."], "phases": {"wurtzite": {"static_permittivity_33": {"r²SCAN+rVV10": 11.46, "r²SCAN": 11.47, "PBEsol": 12.24, "LDA": 12.02, "HSE06": 11.26}, "static_permittivity_11": {"r²SCAN+rVV10": 9.48, "r²SCAN": 9.49, "PBEsol": 10.08, "LDA": 9.9, "HSE06": 9.3}, "optical_permittivity_33": {"r²SCAN+rVV10": 4.84, "r²SCAN": 4.81, "PBEsol": 5.3, "LDA": 5.2, "HSE06": 4.68}, "optical_permittivity_11": {"r²SCAN+rVV10": 4.7, "r²SCAN": 4.67, "PBEsol": 5.13, "LDA": 5.05, "HSE06": 4.55}, "e33_C_per_m2": {"r²SCAN+rVV10": 1.58, "r²SCAN": 1.53, "PBEsol": 1.67, "LDA": 1.75, "HSE06": 1.58}, "e31_C_per_m2": {"r²SCAN+rVV10": -0.56, "r²SCAN": -0.54, "PBEsol": -0.6, "LDA": -0.62, "HSE06": -0.57}, "e15_C_per_m2": {"r²SCAN+rVV10": -0.47, "r²SCAN": -0.45, "PBEsol": -0.5, "LDA": -0.53, "HSE06": -0.46}, "d33_pm_per_V": {"r²SCAN+rVV10": 6.6, "r²SCAN": 6.3, "PBEsol": 7.8, "LDA": 7.8, "HSE06": 6.7}, "d31_pm_per_V": {"r²SCAN+rVV10": -2.7, "r²SCAN": -2.6, "PBEsol": -3.3, "LDA": -3.3, "HSE06": -2.8}, "d15_pm_per_V": {"r²SCAN+rVV10": -4.9, "r²SCAN": -4.6, "PBEsol": -5.7, "LDA": -5.9, "HSE06": -4.7}, "d33f_pm_per_V": {"r²SCAN+rVV10": 4.77, "r²SCAN": 4.61, "PBEsol": 5.47, "LDA": 5.48, "HSE06": 4.8}, "e31f_C_per_m2": {"r²SCAN+rVV10": -1.08, "r²SCAN": -1.04, "PBEsol": -1.2, "LDA": -1.25, "HSE06": -1.1}, "thickness_coupling_kt2_percent": {"r²SCAN+rVV10": 6.9, "r²SCAN": 6.5, "PBEsol": 7.8, "LDA": 8.3, "HSE06": 7.1}, "C33_GPa": {"r²SCAN+rVV10": 332, "r²SCAN": 331, "PBEsol": 306, "LDA": 320, "HSE06": 330}, "C11_GPa": {"r²SCAN+rVV10": 335, "r²SCAN": 334, "PBEsol": 311, "LDA": 325, "HSE06": 336}, "C12_GPa": {"r²SCAN+rVV10": 136, "r²SCAN": 133, "PBEsol": 132, "LDA": 139, "HSE06": 135}, "C13_GPa": {"r²SCAN+rVV10": 109, "r²SCAN": 107, "PBEsol": 109, "LDA": 115, "HSE06": 111}, "C44_GPa": {"r²SCAN+rVV10": 96, "r²SCAN": 97, "PBEsol": 87, "LDA": 90, "HSE06": 97}, "sound_speed_along_c_km_per_s": {"r²SCAN+rVV10": 9.73, "r²SCAN": 9.72, "PBEsol": 9.41, "LDA": 9.53, "HSE06": 9.71}, "gap_eV": {"r²SCAN+rVV10": 3.34, "r²SCAN": 3.36, "PBEsol": 2.74, "LDA": 2.86, "HSE06": 4.2}, "lattice_constants_A": {"r²SCAN+rVV10": [3.176, 5.081], "r²SCAN": [3.18, 5.089], "PBEsol": [3.183, 5.085], "LDA": [3.158, 5.045], "HSE06": [3.178, 5.075]}, "what_explains_them_in_r²SCAN+rVV10": {"c_over_a": 1.6, "mean_u": 0.3823, "least_and_most_buckling_of_a_column_A": [0.37, 0.7], "volume_per_cation_site_A3": 22.19, "density_g_per_cm3": 3.765, "by_element": {"Al": {"coordination": 4.0, "bond_A": 1.905, "bader_charge_e": 2.49, "born_charge_11_33_e": [2.58, 2.72], "shift_against_N_pm_per_MV_per_cm": 0.27, "shift_against_N_pm_per_percent_of_strain": 0.91}, "La": {"coordination": 4.0, "bond_A": 2.298, "bader_charge_e": 1.79, "born_charge_11_33_e": [3.78, 3.83], "shift_against_N_pm_per_MV_per_cm": 0.3, "shift_against_N_pm_per_percent_of_strain": 2.05}, "N": {"coordination": 3.7, "bond_A": 1.909, "bader_charge_e": -2.43, "born_charge_11_33_e": [-2.68, -2.82]}}, "largest_shear_stress_that_the_held_shape_leaves_GPa": 0.8, "effective_polar_frequency_11_33_per_cm": [591, 528], "ions'_part_of_the_permittivity_33": {"linear": 6.63, "between fields of ±1 MV/cm": 6.62}, "with_the_ions_clamped": {"e33_C_per_m2": -0.53, "C33_GPa": 429}, "ions'_part_of_e33_C_per_m2": {"linear": 2.12, "between strains of ±0.5%": 2.12}}}}, "changes": {"from": "AlN with La on 8.33% of the cation sites, stress-free", "the wurtzite phase's static permittivity along c": {"r²SCAN+rVV10": 0.13, "r²SCAN": 0.12, "PBEsol": 0.13, "LDA": 0.17, "HSE06": 0.08, "methods_agree_on_the_sign": "yes"}, "the wurtzite phase's e33, in C/m²": {"r²SCAN+rVV10": 0.08, "r²SCAN": 0.08, "PBEsol": 0.06, "LDA": 0.07, "HSE06": 0.06, "methods_agree_on_the_sign": "yes"}, "the wurtzite phase's d33 with its plane clamped, in pm/V": {"r²SCAN+rVV10": 0.31, "r²SCAN": 0.3, "PBEsol": 0.28, "LDA": 0.33, "HSE06": 0.27, "methods_agree_on_the_sign": "yes"}, "the wurtzite phase's thickness coupling kt², in %": {"r²SCAN+rVV10": 0.6, "r²SCAN": 0.6, "PBEsol": 0.6, "LDA": 0.7, "HSE06": 0.6, "methods_agree_on_the_sign": "yes"}, "the wurtzite phase's C33, in GPa": {"r²SCAN+rVV10": -5, "r²SCAN": -5, "PBEsol": -4, "LDA": -5, "HSE06": -5, "methods_agree_on_the_sign": "yes"}}, "r²SCAN+rVV10_structure_of_the_wurtzite_phase": {"cell_A": [[9.528, 0.0, 0.0], [0.0, 11.001, 0.0], [0.0, 0.0, 10.163]], "fractional_positions": {"Al": "0.9941 0.0001 0.9982; 0.1562 0.2450 0.9984; 0.0006 0.1667 0.2510; 0.1579 0.4168 0.2612; 0.9976 0.0007 0.4987; 0.1638 0.2469 0.5005; 0.0048 0.1685 0.7466; 0.1566 0.4111 0.7424; 0.9948 0.4977 0.9983; 0.1584 0.7607 0.9992; 0.0022 0.6666 0.2467; 0.1620 0.9183 0.2485; 0.9970 0.5029 0.5001; 0.1595 0.7548 0.5015; 0.0035 0.6678 0.7505; 0.1622 0.9199 0.7494; 0.3293 0.0094 0.9959; 0.5039 0.2382 0.0047; 0.3270 0.1577 0.2485; 0.3278 0.0013 0.5007; 0.4916 0.2462 0.5047; 0.3246 0.1665 0.7508; 0.5014 0.4153 0.7370; 0.3222 0.6738 0.2723; 0.4948 0.9160 0.2635; 0.3253 0.5013 0.5137; 0.5005 0.7502 0.4989; 0.3247 0.6751 0.7371; 0.4976 0.9169 0.7387; 0.6714 0.0015 0.0107; 0.8412 0.2515 0.0125; 0.6679 0.1573 0.2439; 0.8415 0.4233 0.2472; 0.6682 0.9943 0.4932; 0.8388 0.2545 0.4900; 0.8452 0.4202 0.7481; 0.6861 0.4939 0.9863; 0.8414 0.7447 0.9978; 0.6777 0.6708 0.2594; 0.8372 0.9142 0.2501; 0.6718 0.5007 0.5114; 0.8378 0.7499 0.4997; 0.6755 0.6635 0.7412; 0.8345 0.9071 0.7458", "La": "0.5095 0.4175 0.2574; 0.3277 0.4982 0.9896; 0.5100 0.7603 0.0018; 0.6746 0.1641 0.7562", "N": "0.9971 0.0026 0.1879; 0.1655 0.2511 0.1900; 0.0009 0.1644 0.4365; 0.1610 0.4139 0.4501; 0.9949 0.0017 0.6892; 0.1661 0.2462 0.6868; 0.9936 0.1617 0.9385; 0.1342 0.3989 0.9257; 0.0038 0.5006 0.1880; 0.1645 0.7552 0.1905; 0.0006 0.6668 0.4356; 0.1633 0.9188 0.4381; 0.0025 0.5074 0.6866; 0.1584 0.7579 0.6860; 0.0048 0.6651 0.9415; 0.1613 0.9248 0.9393; 0.3301 0.9927 0.1874; 0.4944 0.2194 0.1869; 0.3286 0.1656 0.4365; 0.4978 0.4199 0.4830; 0.3279 0.0007 0.6883; 0.4727 0.2539 0.6848; 0.3268 0.1737 0.9403; 0.5337 0.3951 0.9293; 0.3056 0.5158 0.2206; 0.4983 0.7456 0.2344; 0.3265 0.6691 0.4601; 0.4943 0.9197 0.4474; 0.3259 0.5023 0.7051; 0.5014 0.7466 0.6930; 0.3092 0.6924 0.9171; 0.5033 0.9575 0.9222; 0.6655 0.9871 0.1983; 0.8358 0.2542 0.2007; 0.6655 0.1671 0.4435; 0.8307 0.4217 0.4347; 0.6700 0.9694 0.6733; 0.8653 0.2671 0.6724; 0.6797 0.1647 0.9847; 0.8424 0.4076 0.9360; 0.6987 0.5198 0.1719; 0.8373 0.7527 0.1882; 0.6712 0.6645 0.4480; 0.8365 0.9143 0.4365; 0.6749 0.4966 0.6936; 0.8411 0.7458 0.6860; 0.6976 0.6521 0.9223; 0.8295 0.9123 0.9391"}}, "run_times": ["one phase's search with PET-MAD, and its r²SCAN+rVV10 relaxations in our DFT code, 2 runs (96 atoms): 288 to 359 s each on 8 vCPUs (Intel Xeon).", "r²SCAN+rVV10 relaxations and responses to fields and strains, for 1 phase, in our DFT code (96 atoms): 806 s on 16 vCPUs (Intel Xeon).", "the phases relaxed again in r²SCAN, in our DFT code, with steps from PET-MAD (96 atoms): 78 s on 8 vCPUs (Intel Xeon).", "r²SCAN relaxations and responses to fields and strains, for 1 phase, in our DFT code (96 atoms): 806 s on 16 vCPUs (AMD EPYC 9755).", "the phases relaxed again in PBEsol, in our DFT code, with steps from PET-MAD (96 atoms): 36 s on 8 vCPUs (Intel Xeon).", "PBEsol relaxations and responses to fields and strains, for 1 phase, in our DFT code (96 atoms): 431 s on 16 vCPUs (Intel Xeon 6975P-C).", "the phases relaxed again in LDA, in our DFT code, with steps from PET-MAD (96 atoms): 59 s on 8 vCPUs (Intel Xeon).", "LDA relaxations and responses to fields and strains, for 1 phase, in our DFT code (96 atoms): 222 s on 16 vCPUs (AMD EPYC).", "HSE06 relaxations and responses to fields and strains, for 1 phase, in our DFT code (96 atoms): 124 s on one H100."]}